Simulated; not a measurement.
{"formula": "LaScGaAl", "space_group": "F-43m", "property": "plasma frequency and Fermi velocity", "method": {"name": "r²SCAN", "program": "The DFT code and BoltzTraP2 26.3.1", "known_error": "In our tests on 28 metals, its plasma frequencies missed the measured ones by 13% in the median and were mostly too high, most of all in the magnets Fe and FeSn, at 1.7 and 2.6 times the measured."}, "notes": ["BoltzTraP2 interpolated the bands from 195 irreducible k-points. The sums over the Fermi surface are at 300 K, without spin–orbit coupling. The plasma frequency is Drude's, unscreened. All electrons are taken to have one mean free path λ, which isn't calculated. Correlations that make electrons heavier are left out."], "structure": {"cell": {"a": 7.177}, "sites": [["La", "4a", 0, 0, 0], ["Sc", "4b", 0.5, 0.5, 0.5], ["Ga", "4c", 0.25, 0.25, 0.25], ["Al", "4d", 0.75, 0.75, 0.75]], "relaxed_in": "r²SCAN", "starting_structure": "a calculated one from the Alexandria database"}, "values": {"plasma_frequency_eV": 3.95, "rms_fermi_velocity_1e5_m_per_s": 5.81, "resistivity_times_mean_free_path_1e-16_ohm_m2": 19.9}, "ground_state": {"method": "r²SCAN", "program": "dft", "energy_above_hull_meV_per_atom": 134, "magnetic_order": "none"}, "notes_on_the_results": {"notes": ["On their own k-mesh, these sums have 0.41 states per eV and atom at the Fermi level."]}, "run_times": {"this_property": ["r²SCAN single point with band energies, 5 runs (4 atoms, 8×8×8 k-mesh): from 7 s (bands at 35 k-points) to 27 s (bands at 320 k-points) on 4 vCPUs (Intel Xeon), summing to 71 s.", "BoltzTraP2, band interpolation and Boltzmann transport, 3 runs (4 atoms, 2 bands): from 9 s (35 irreducible k-points) to 10 s (195 irreducible k-points) on 4 vCPUs (AMD EPYC), summing to 28 s.", "Together these used 6.6 vCPU-minutes."]}}